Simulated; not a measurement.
{"formula": "BP", "space_group": "F-43m", "property": "spin–orbit splittings at the band edges", "method": {"name": "r²SCAN with spin–orbit coupling", "program": "dft", "known_error": "In our tests on 11 semiconductors with no atom heavier than tellurium, r²SCAN's split-off energies were typically 5% under the measured ones (in Carrier and Wei, arXiv:cond-mat/0403409), while its gaps are usually too narrow, and its spin splittings have had only one test against measurement (Sakano et al., arXiv:1205.3005)."}, "notes": ["The bands, and so the gap, were made self-consistent with spin–orbit coupling, with no atom moved.", "Coordinates of k are in the reciprocal axes of the conventional cell.", "The remaining notes are on the crystal's structure and ground state.", "The gap in r²SCAN is typically 20 to 30% too narrow, by our tests."], "values": {"r²SCAN_gap_without_the_coupling_eV": 1.41, "r²SCAN_gap_with_the_coupling_eV": 1.4, "valence_top_at": "Γ", "conduction_bottom_at": "near k = (0.83, 0, 0)", "valence_split_off_energy_eV": 0.04, "valence_spin_splitting_meV": 0, "conduction_spin_splitting_meV": 0}, "measured": ["The measured band gap is 2 eV, at 300 K, taken here to be of the form with space group F-43m (quoted by Camargo-Martínez and Baquero, arXiv:1206.3780, 2012).", "A measured gap includes the effects of vibrations and of spin–orbit coupling, which usually narrow it, and an optical one is lower again by the exciton's binding. Where the gap is indirect, a value that isn't said to be direct or indirect may be the lowest direct gap.", "Measured: band gap 2.1 eV (zincblende, 300 K).", "Measured: band gap 2.0 eV (300 K).", "Measured: band gap 2.1 eV."], "structure": {"cell": {"a": 4.537}, "sites": [["B", "4a", 0, 0, 0], ["P", "4c", 0.25, 0.25, 0.25]], "relaxed_in": "r²SCAN", "starting_structure": "a measured one from the Crystallography Open Database"}, "ground_state": {"method": "r²SCAN", "program": "dft", "energy_above_hull_meV_per_atom": 0, "magnetic_order": "none"}, "notes_on_the_results": {"notes": ["Without the coupling, the valence edge at Γ is a threefold level. With it, the edge there is fourfold, counting spins, and a twofold level lies 40 meV lower, which is the split-off energy.", "Without the coupling, the conduction edge isn't a threefold level that lies clear of the other bands, so it gets no split-off energy.", "Spins at the valence edge: the band's two branches lie within 1 meV of each other. At Γ the level is fourfold, or nearly, so no one Rashba coefficient describes it.", "Spins at the conduction edge: the band's two branches lie within 1 meV of each other. The edge is a valley away from the k-points at which time reversal makes them meet, so it has no Rashba coefficient."]}, "run_times": {"this_property": ["r²SCAN+SOC single point with band energies (2 atoms, 7×7×7 k-mesh, with a search for the band edges): 4 s on 4 vCPUs (Intel Xeon)."]}}